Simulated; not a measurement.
{"formula": "LiAlO2", "space_group": "P4_12_12", "property": "sound speeds, the Debye temperature, and rough estimates of the thermal conductivity", "method": {"name": "Christoffel's equation for sound, starting from the crystal as relaxed in optB86b-vdW", "program": "VASP 6.6.1", "run_in": "optB86b-vdW", "by_quantity": ["Debye temperature, longitudinal speed of sound, transverse speed of sound: optB86b-vdW, from the elastic constants"], "in_general": "The elastic constants, from strained cells in the ground state's own method, give the speeds and the Debye temperature. Cahill's model gives the conductivity of a glass, and Slack's formula a rough one for the crystal, with no scattering calculated and the anharmonicity guessed from Poisson's ratio. In our test on 51 measured crystals, with r²SCAN's elastic constants, Slack's was typically off by a factor of 2.6, either way. The ground state's own program gives the stresses. Our own scripts fit the elastic constants to them, and apply the published formulas."}, "values": {"longitudinal_sound_speed_of_a_polycrystal_in_km/s": 7.95, "shear_sound_speed_of_a_polycrystal_in_km/s": 4.42, "Debye_mean_of_the_sound_speeds_in_km/s": 4.89, "highest_sound_speed_in_any_direction_in_km/s": 8.37, "lowest_sound_speed_in_any_direction_in_km/s": 3.53, "acoustic_impedance_of_a_polycrystal_in_MRayl": 20.6, "Debye_temperature_from_the_elastic_constants_in_K": 664, "least_lattice_thermal_conductivity_at_300_K_by_Cahill's_model_in_W/(m_K)": 1.45, "lattice_thermal_conductivity_at_300_K_by_Slack's_formula_in_W/(m_K)": 6.5}, "structure": {"cell": {"a": 5.186, "c": 6.282}, "sites": [["Li", "4a", 0.1866, 0.1866, 0], ["Al", "4a", 0.8244, 0.8244, 0], ["O", "8b", 0.1655, 0.7926, 0.9794]], "relaxed_in": "optB86b-vdW", "starting_structure": "a measured one from the Crystallography Open Database"}, "notes_on_the_results": {"notes": ["Sound, from the elastic constants by VASP's optB86b-vdW: in a polycrystal 7.95 km/s lengthwise and 4.42 in shear, from a bulk modulus of 96.5 GPa, a shear modulus of 50.5 GPa and a density of 2.59 g/cm³. Its acoustic impedance is 20.6 MRayl.", "The three waves' speeds in km/s are 7.25, 4.92 and 4.82 along a; 8.21, 4.82 and 4.82 along c. Over all directions they range from 3.53 to 8.37.", "Debye temperature: 664 K, from a mean speed of 4.89 km/s, which is over the single crystal's directions and weights the slowest waves most.", "Cahill's model gives 1.45 W/(m K) at 300 K for the conductivity that its lattice would have as a glass, which is roughly the least that it could have.", "Slack's formula gives 6.5 W/(m K) at 300 K, for 16 atoms in the primitive cell and a Grüneisen parameter of 1.64, which is only guessed from Poisson's ratio, 0.28. No scattering of phonons was calculated."]}, "run_times": {"this_calculation": ["The learned potential PET-OMat, finite-difference Hessian to precondition DFT's relaxation, 5 runs (16 atoms): 9 to 12 s each on 4 vCPUs (Intel Xeon), summing to 51 s.", "VASP, optB86b-vdW relaxation in a fixed cell for the elastic constants, 5 runs (16 atoms, 96 k-points): from 39 s (1 step) to 1.9 min (3 steps) on 32 vCPUs, summing to 7.5 min.", "Together these used 4.0 vCPU-hours."]}}